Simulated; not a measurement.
{"film": "amorphous Ga–Zn oxide (Ga:Zn = 2:1)", "defect": "one H in an oxygen vacancy", "method": "Plane-wave PAW DFT in VASP 6.6.1, with the potentials In_d, Ga_d_GW, Zn, O and H, at 450 eV, in a periodic amorphous cell of about 72 metal atoms, made self-consistent at the one k-point (¼, ¼, ¼). Each run begins with a rough one in PBEsol, which in a charged cell gives a BRMIX warning, as it starts from neutral atoms. Every run is a single point at a structure that r²SCAN relaxed in our DFT code, in a cell that a learned potential had quenched. A defect's structure is a minimum from a search about one site. It needn't be the lowest there, nor its charge the stable one. The cell has one defect for about 100 O, and a uniform background cancels any charge. Its O are matched to the perfect film's by the least movement, which also names any vacant site, and a distance from the defect is from the nearest of that site and its H. r²SCAN and LAK are meta-GGAs, and HSE06 is a screened hybrid. A shift is a core electron's binding energy, as XPS sees it, less its element's mean in the perfect cell. An initial-state shift has no hole, and is that of the depth of r²SCAN's 1s level, for the metals too. A shift with the hole comes from the cost in total energy of taking an electron from one atom's O 1s, In 3d, Ga 2p or Zn 2p shell and out of the cell, while the valence electrons relax, without spin, and the atoms and the other core electrons are held. That cost less the 1s level's depth is set against its mean over eight O, or two atoms of that metal, drawn at random from the perfect cell, and the difference is added to the initial-state shift. A defect's cell is aligned with the perfect one on the levels of the half of the atoms that lie furthest from the defect. The atoms described are any hydroxyl's O, the nearest metal to any H on metal and, where electrons are trapped, the nearby metal or pair of metals whose spheres gain most s electrons in r²SCAN. Beside an H, those must also match the metals that hold the electrons in our DFT code. If that leaves no O or no metal, the most changed one is added, which is that within 4 Å whose 1s level the defect moves most, up or down. In, Ga and Zn count as bonded to O within 2.65, 2.35 and 2.5 Å, and to H within 2.45, 2.2 and 2.25, and H to O within 1.3.", "film's_making": "The film is modelled by 8 cubic, periodic and stoichiometric cells of 168 atoms, with no surface and no hydrogen of their own. A learned potential cooled each from a melt, at 10 K/ps from 1,900 to 700 K, at no pressure. r²SCAN relaxed the cells to zero pressure, though a cube keeps a shear stress of about 1 GPa, and aged them: it put a vacancy (neutral, and +2) or a proton at each O, or a hydride beside each metal atom, relaxed, undid that and relaxed again, and kept any form that was over 0.04 eV lower with no O–O or metal–metal bond. A wider search can still find lower ones. A sputtered or ALD film isn't made so, and its structure may differ.", "known_errors": "An initial-state shift can have the wrong sign beside a defect: in our first 450 or so defects, r²SCAN's hole added 0.4 to 1.0 eV at a hydroxyl, and took 0.3 to 1.0 eV from a metal with trapped electrons, 0.2 ± 0.1 from a hydride's metal and 0.1 ± 0.2 from an O beside a vacancy. Beside a charged defect that was alone, with no free carriers, the shifts would be roughly 0.2 eV higher for each positive charge and lower for each negative one, which can be 100% of them, and that isn't added. The few drawn atoms leave the zero of the shifts with a hole unsure by about 0.04 eV, or 8% of a shift of 0.5 eV. In five defects' cells, a cutoff of 600 eV or four k-points moved r²SCAN's shifts by at most 0.01 eV, or 2% of their mean size. Between gases, such shifts were within about 5% of those of PySCF with all electrons, though each metal had only two or three gases. No larger cell was tried, and no second code has repeated a film.", "lab_check": "Against hydroxyls' measured O 1s shifts in eight crystalline hydroxides and oxyhydroxides, r²SCAN's were 14% (0.16 eV) off on average, mostly too small, which passes our bar of 25%. LAK's and HSE06's were 12% off. In amorphous InGaZnO₄, ZnGa₂O₄ and ZnAl₂O₄, seven separations of O 1s from a metal's line, less the same in that metal's own oxide, were 92% (0.23 eV) off in r²SCAN, which misses that bar, though the sources themselves scatter by 0.1 to 0.3 eV. The shifts of metal–metal bonds in GaSe and InSe had the right sign and were 33% too small, but are too few for a test. No shift at a vacancy or a hydride was checked.", "series": "XPS shifts: single H atoms in oxygen vacancies in amorphous Ga–Zn oxide (Ga:Zn = 2:1)", "cell": {"name": "cell 3, site 101", "atoms_with_no_defect": "Ga48 Zn24 O96", "side_Å": 12.69, "film's_density_g/cm³": 5.08}, "charge": "+1", "hydrogen_is": "H on metal", "metals_about_the_vacant_site_in_the_perfect_film": "Ga3", "atoms_within_4_Å_of_the_defect_or_described_below,_by_their_numbers_in_this_cell,_xyz_in_Å": "the vacant site: -0.21 -0.02 -0.14; H 167: 0.00 0.00 0.00; Ga 7: 0.49 -1.52 0.21; Ga 31: 1.28 1.44 0.29; O 78: 1.65 1.14 -1.62; O 98: 0.27 1.71 1.98; O 95: 0.91 -1.65 1.97; O 73: 2.02 -1.63 -0.83; O 108: 0.08 -0.85 -2.85; Zn 55: 0.03 -0.11 2.93; Ga 0: -1.50 0.05 -2.80; O 87: -0.52 -2.99 -0.05; O 76: -2.09 2.20 0.66; Ga 15: 1.84 -0.55 -2.33; O 89: -1.55 1.78 -2.26; O 130: 0.59 3.09 -0.29; O 79: 2.82 0.88 1.11; O 123: -1.77 -0.51 2.83; Zn 52: -2.80 0.81 1.87; O 105: -2.94 -0.95 -2.14; Ga 3: -0.68 3.36 1.04; Zn 65: 0.25 2.76 -2.37; Ga 37: -2.83 2.31 -1.01; O 131: -3.72 -0.51 0.65", "atoms": [{"line": "O 1s of atom 89", "is": "the most changed O within 4 Å", "neighbours_(and_how_many_O_each_metal_has)": "Ga at 1.81 Å (4 O), Ga at 1.87 Å (4 O), Zn at 2.05 Å (5 O)", "from_the_defect_Å": 3.09, "in_the_perfect_film": "Ga at 1.86 Å (4 O), Ga at 1.89 Å (4 O), Zn at 2.11 Å (6 O), Zn at 2.16 Å (5 O)", "moved_from_there_Å": 0.08, "initial-state_shift_in_r²SCAN_eV": 0.8, "of_which_the_change_from_the_perfect_film_eV": -0.16, "shift_with_the_hole_eV": {"r²SCAN": 0.74, "LAK": 0.77, "HSE06": 0.77}}, {"line": "Ga 2p of atom 7", "is": "the nearest metal to an H on metal", "neighbours": "O at 1.80, 1.81 and 1.86 Å; H at 1.61 Å; nearest metal Ga at 3.04 Å", "from_the_defect_Å": 1.61, "in_the_perfect_film": "O at 1.80, 1.80, 1.85 and 1.85 Å; nearest metal Ga at 3.06 Å", "moved_from_there_Å": 0.15, "initial-state_shift_in_r²SCAN_eV": 0.35, "of_which_the_change_from_the_perfect_film_eV": 0.19, "shift_with_the_hole_eV": {"r²SCAN": 0.19, "LAK": 0.18, "HSE06": 0.18}}], "other_atoms_within_4_Å": {"columns": "the atom (and its neighbours), its distance from the defect in Å, its initial-state shift in r²SCAN, and the change in that from the perfect film, in eV", "rows": ["Ga 31 (4 O and 1 H, was 5 O) 1.95 0.49 0.33", "O 78 (Ga3Zn) 2.58 0.24 0.12", "O 98 (Ga3Zn) 2.63 0.06 0.14", "O 95 (Ga2Zn) 2.72 0.07 -0.14", "O 73 (Ga3) 2.73 0.58 -0.10", "O 108 (Ga2Zn) 2.85 0.09 0.05", "Zn 55 (4 O) 2.93 0.07 0.02", "Ga 0 (4 O) 2.96 0.66 0.04", "O 87 (Ga2Zn) 2.98 0.34 -0.12", "O 76 (Ga2Zn) 3.02 0.06 0.01", "Ga 15 (4 O) 3.02 0.08 -0.01", "O 130 (Ga2Zn2) 3.16 -0.02 0.07", "O 79 (Ga2Zn) 3.16 -0.20 0.06", "O 123 (GaZn2) 3.38 -0.38 0.01", "Zn 52 (4 O) 3.38 -0.08 0.04", "O 105 (Ga3) 3.52 0.73 -0.09", "Ga 3 (5 O) 3.59 0.20 0.01", "Zn 65 (5 O, was 6 O) 3.60 0.01 -0.02", "Ga 37 (4 O) 3.62 0.19 -0.10", "O 131 (Ga2Zn) 3.63 0.02 0.00"]}, "initial-state_shifts_in_r²SCAN_of_the_cell's_95_O": {"mean_change_from_the_perfect_film_of_the_13_within_4_Å_eV": -0.01, "greatest_eV": {"here": 1.15, "at_the_same_sites_in_the_perfect_film": 1.07}, "number_over_+0.8_eV": {"here": 1, "at_the_same_sites_in_the_perfect_film": 4}}, "rough_addition_to_the_shifts_beside_the_defect_if_it_were_alone,_with_no_background_or_free_carriers,_as_a_point_charge_in_the_film's_calculated_static_permittivity_eV": 0.25, "mean_seconds_for_one_hole_on_16_vCPUs,_with_the_last_two_starting_from_r²SCAN's_orbitals": {"the start in PBEsol": 226, "r²SCAN": 272, "LAK": 296, "HSE06": 2223}, "run_times": ["r²SCAN ground state, with core levels and field gradients, in VASP, 2 runs (168 atoms): 660 to 789 s each on 16 vCPUs (AMD EPYC, Intel Xeon).", "single points with a core hole in r²SCAN, then LAK, then HSE06, in VASP, 2 runs (168 atoms): 2,459 to 3,577 s each on 16 vCPUs (AMD EPYC, Intel Xeon).", "LAK ground state, with core levels and field gradients, in VASP (168 atoms): 961 s on 16 vCPUs (AMD EPYC).", "HSE06 ground state, with core levels and field gradients, in VASP (168 atoms): 2,074 s on 16 vCPUs (Intel Xeon)."]}